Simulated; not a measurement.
{"formula": "RbVOF3", "space_group": "Pbam", "property": "Bader charges", "method": {"name": "r²SCAN+U (U = 1 eV on V), with Bader's analysis of the density", "program": "our DFT code", "known_error": "In our tests on over 100 crystals, our DFT code's and VASP's mean charges of an element differed by 0.01 e in the median, and by about 0.3 e at most, in perchlorates, where our DFT code's match a calculation with all the electrons."}, "notes": ["A Bader charge is not an oxidation state: in a salt it's usually smaller, and in an alloy it also counts how the atoms share the space.", "Our own script averages the atoms' charges, and gives any maximum of the density on a bond between two like atoms of a non-metal or metalloid to those atoms.", "The remaining notes are on the crystal's structure and ground state.", "In our tests on five chlorides and bromides, the gap in r²SCAN with a U was up to 1.5 eV too narrow. We have tested no fluoride, whose gap may be several eV too narrow.", "r²SCAN+U can choose the wrong magnetic order, or give one to a crystal that really has none.", "A U can give moments to a compound with one d electron that really has none, as it does the metal SrVO₃, and VO₂, whose ions really pair."], "values": {"mean_charges_e": {"Rb": 0.92, "V": 2.23, "O": -0.87, "F": -0.76}, "mean_basin_volumes_Å3": {"Rb": 25.9, "V": 7.3, "O": 18.9, "F": 14.3}}, "structure": {"cell": {"a": 6.746, "b": 14.847, "c": 3.87}, "sites": [["Rb", "4g", 0.193, 0.1682, 0], ["V", "4h", 0.1569, 0.4127, 0.5], ["O", "4h", 0.1114, 0.891, 0.5], ["F", "4g", 0.1101, 0.4145, 0], ["F", "4h", 0.0325, 0.2985, 0.5], ["F", "4h", 0.1553, 0.5438, 0.5]], "relaxed_in": "r²SCAN+U (U = 1 eV on V)", "starting_structure": "a calculated one from the Materials Project"}, "ground_state": {"method": "r²SCAN+U", "program": "our DFT code", "energy_above_hull_meV_per_atom": 3, "magnetic_order": "antiferromagnetic"}, "notes_on_the_results": {"notes": ["The basins leave out 2% of the cell, where the density is under 0.001 electrons per bohr³."]}, "run_times": {"this_property": ["Our DFT code, r²SCAN+U single point with Bader charges (48 atoms, 75 k-points, spin-polarised): 92 s on 16 vCPUs (AMD EPYC)."]}}